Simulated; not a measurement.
{"material": "Bi(0001) on OsB₂(110) (ruthenium diboride structure)", "family": "metal films on borides", "design": {"metal": "Bi(0001)", "substrate": "OsB2(110)"}, "interface": "Bi(0001) on OsB₂(110) (ruthenium diboride structure)", "metal_structure": "α-arsenic", "model": "A clean film on a clean face, at 0 K. It is strained to a common cell with at least six of its atoms to a layer, and never to a smaller one or a multiple of that, even where the two lattices match, so it usually meets the face at many different sites. The work of adhesion is the work to part them, or twice the metal's surface energy if that is less. The contact angle follows from it by the Young–Dupré equation.", "method": "r²SCAN+rVV10 with PAW at 450 eV, in the DFT code. The learned potential PET-MAD searched for the face's reconstruction and the film's placing, and DFT relaxed the lowest that it found, with the ceramic's lower half held and the film's outer layers rigid. There is no dipole correction. The metal's surface energy is for the film's own strain, by r²SCAN+rVV10, with its own PAW datasets and a smooth cutoff centred on 330 eV. The crystal was strained in the plane as the film is, and its planes' spacing was relaxed. A slab of eight such planes, with one cell in the plane and so no room to reconstruct, was relaxed, and counted from that crystal. With no strain that method gives 0.31 J/m², against 0.31 at 450 eV in the DFT code. Each material's crystal, the ceramic's surface energy and an insulator's band edges were calculated once beforehand, and aren't among this design's timed runs. The crystals and edges are from the DFT code, and a surface energy whose method isn't given above is from the DFT code.", "check_against_measurements": {"summary": "The work of adhesion was compared with published wetting, mostly read at second hand (Samsonov 1973, Passerone 2006 and 2007, and others). Nearly all is of liquid drops, whose works were divided by 0.78, the median ratio of the liquids' measured tensions to the calculated surface energies. On 18 pairs, changes were 1.21 J/m² off, against 1.36 for predicting none. All 18 were calculated to wet fully, though 13 were measured at over 90°, perhaps on oxidised faces. Each value is then twice the metal's surface energy, whatever the substrate. With one disputed pair, Cu on TiB₂, the method is no better than predicting no change. The height is unchecked. Those pairs are all on TiB₂, ZrB₂ and HfB₂, so the other borides are unchecked, as are films of Sb, Bi and compounds.", "properties": {"work of adhesion": {"bar": "missed, with an error in a change of 1.21 J/m² where at most 0.45 was allowed, and 55% of signs right where 80% were needed", "least_change_taken_as_resolved": "1.3 J/m²"}}}, "warnings": ["There is no spin–orbit coupling, which weakens the bonds of metallic bismuth, and lowers the conduction edge of a compound of lead or bismuth."], "caution": "Some of these results are doubtful; see the notes after them.", "work_of_adhesion_J_per_m2": 0.72, "work_to_part_J_per_m2": 1.06, "work_to_part_before_sides_relax_J_per_m2": 1.19, "work_to_part_by_PET_MAD_J_per_m2": 0.67, "given_back_as_sides_relax_J_per_m2": {"film": 0.06, "ceramic": 0.07}, "contact_angle_degrees": 0, "metal_surface_energy_J_per_m2": 0.36, "ceramic_surface_energy_mean_of_both_faces_J_per_m2": 2.48, "first_layer_above_highest_ceramic_atom_angstrom": 2.35, "first_layer_to_nearest_ceramic_atom": {"Bi–B": {"least_angstrom": 2.71, "mean_angstrom": 2.92, "film_atoms": 7, "film_atoms_near_the_least": 6, "near_means_within_angstrom": 0.35}, "Bi–Os": {"least_angstrom": 2.84, "mean_angstrom": 2.9, "film_atoms": 7, "film_atoms_near_the_least": 7, "near_means_within_angstrom": 0.35}}, "in_the_top_angstrom_of_a_cell_of_the_bare_face": "4 B and 2 Os", "area_angstrom2": 134.0, "film_principal_strains": [0.04, 0.0399], "angle_as_laid_between_film_shortest_in_plane_bond_and_face_shortest_repeat_degrees": 30.0, "k_mesh": [3, 2, 1], "crystals": ["OsB₂ is indexed in Pmmn, with a = 2.871 Å, b = 4.674 Å, c = 4.071 Å, as DFT relaxed it. It started from the Crystallography Open Database's entry 1510804, which PET-MAD relaxed first.", "Bi is indexed in R-3m, with a = 4.521 Å, c = 12.034 Å, as DFT relaxed it. It started from the Crystallography Open Database's entry 9009658, which PET-MAD relaxed first."], "structure_relaxed_by_PET_MAD": {"cell_angstrom": [[0.0, -8.143, 0.0], [16.455, -4.071, 0.0], [0.0, 0.0, 30.985]], "elements": ["B", "B", "B", "B", "B", "B", "B", "B", "B", "B", "B", "B", "Os", "Os", "Os", "Os", "Os", "Os", "Os", "Os", "Os", "Os", "Os", "Os", "B", "B", "B", "B", "B", "B", "B", "B", "B", "B", "B", "B", "B", "B", "B", "B", "B", "B", "B", "B", "B", "B", "B", "B", "Os", "Os", "Os", "Os", "Os", "Os", "Os", "Os", "Os", "Os", "Os", "Os", "B", "B", "B", "B", "B", "B", "B", "B", "B", "B", "B", "B", "B", "B", "B", "B", "B", "B", "B", "B", "B", "B", "B", "B", "Os", "Os", "Os", "Os", "Os", "Os", "Os", "Os", "Os", "Os", "Os", "Os", "B", "B", "B", "B", "B", "B", "B", "B", "B", "B", "B", "B", "B", "B", "B", "B", "B", "B", "B", "B", "B", "B", "B", "B", "Os", "Os", "Os", "Os", "Os", "Os", "Os", "Os", "Os", "Os", "Os", "Os", "B", "B", "B", "B", "B", "B", "B", "B", "B", "B", "B", "B", "Bi", "Bi", "Bi", "Bi", "Bi", "Bi", "Bi", "Bi", "Bi", "Bi", "Bi", "Bi", "Bi", "Bi", "Bi", "Bi", "Bi", "Bi", "Bi", "Bi", "Bi", "Bi", "Bi", "Bi", "Bi", "Bi", "Bi", "Bi", "Bi", "Bi", "Bi", "Bi", "Bi", "Bi", "Bi", "Bi", "Bi", "Bi", "Bi", "Bi", "Bi", "Bi"], "positions_angstrom": [[9.259, -6.668, 5.5], [3.774, -6.668, 5.5], [9.259, -2.596, 5.5], [3.774, -2.596, 5.5], [14.744, -6.668, 5.5], [14.744, -10.739, 5.5], [6.517, -5.548, 5.5], [1.032, -5.548, 5.5], [6.517, -9.619, 5.5], [1.032, -1.476, 5.5], [12.002, -5.548, 5.5], [12.002, -9.619, 5.5], [8.427, -4.695, 5.966], [2.942, -4.695, 5.966], [8.427, -8.766, 5.966], [2.942, -8.766, 5.966], [13.912, -4.695, 5.966], [13.912, -8.766, 5.966], [5.684, -7.52, 5.967], [0.199, -7.52, 5.967], [5.684, -3.449, 5.967], [0.199, -3.449, 5.967], [11.169, -7.52, 5.967], [11.169, -3.449, 5.967], [10.396, -5.528, 6.246], [4.911, -5.528, 6.246], [10.396, -9.599, 6.246], [4.911, -1.456, 6.246], [15.881, -5.528, 6.246], [15.881, -9.599, 6.246], [7.654, -6.688, 6.247], [2.169, -6.688, 6.247], [7.654, -2.616, 6.247], [2.169, -2.616, 6.247], [13.139, -6.688, 6.247], [13.139, -10.759, 6.247], [10.765, -6.666, 7.864], [5.28, -6.666, 7.864], [10.765, -10.737, 7.864], [5.28, -2.594, 7.864], [16.25, -6.666, 7.864], [16.25, -10.737, 7.864], [8.023, -5.548, 7.864], [2.538, -5.548, 7.864], [8.023, -9.62, 7.864], [2.538, -1.477, 7.864], [13.508, -5.548, 7.864], [13.508, -9.62, 7.864], [9.993, -4.693, 8.377], [4.508, -4.693, 8.377], [9.993, -8.764, 8.377], [4.508, -8.764, 8.377], [15.478, -4.693, 8.377], [15.478, -8.764, 8.377], [7.25, -7.521, 8.376], [1.765, -7.521, 8.376], [7.25, -3.449, 8.376], [1.765, -3.449, 8.376], [12.735, -7.521, 8.376], [12.735, -3.449, 8.376], [6.476, -5.542, 8.829], [0.991, -5.542, 8.829], [6.476, -9.614, 8.829], [0.991, -1.471, 8.829], [11.961, -5.542, 8.829], [11.961, -9.614, 8.829], [9.218, -6.672, 8.829], [3.733, -6.672, 8.829], [9.218, -2.6, 8.829], [3.733, -2.6, 8.829], [14.704, -6.672, 8.829], [14.704, -10.743, 8.829], [6.807, -6.672, 10.338], [1.318, -6.67, 10.339], [6.8, -2.595, 10.332], [1.317, -2.601, 10.331], [12.295, -6.673, 10.333], [12.288, -10.736, 10.334], [9.551, -5.537, 10.335], [4.062, -5.544, 10.338], [9.539, -9.614, 10.333], [4.06, -1.472, 10.33], [15.032, -5.54, 10.333], [15.028, -9.617, 10.34], [6.033, -4.707, 10.809], [0.535, -4.708, 10.804], [6.014, -8.776, 10.788], [0.537, -0.636, 10.789], [11.523, -4.707, 10.799], [11.498, -8.775, 10.789], [8.778, -7.506, 10.794], [3.284, -7.51, 10.81], [8.749, -3.437, 10.786], [3.276, -3.44, 10.785], [14.261, -7.51, 10.791], [14.239, -11.582, 10.802], [8.0, -5.547, 11.28], [2.506, -5.54, 11.286], [7.986, -9.604, 11.284], [2.504, -1.472, 11.274], [13.484, -5.551, 11.28], [13.47, -9.604, 11.288], [10.741, -6.667, 11.277], [5.253, -6.672, 11.289], [10.728, -10.75, 11.271], [5.245, -2.602, 11.283], [16.22, -6.669, 11.282], [16.216, -10.751, 11.29], [8.34, -6.697, 12.86], [2.86, -6.689, 12.868], [8.345, -2.614, 12.86], [2.857, -2.611, 12.843], [13.818, -6.696, 12.856], [13.832, -10.758, 12.869], [5.604, -5.534, 12.862], [0.124, -5.54, 12.86], [5.607, -1.471, 12.856], [0.112, -1.466, 12.845], [11.08, -5.54, 12.851], [11.09, -9.618, 12.847], [7.571, -4.689, 13.25], [2.094, -4.695, 13.234], [7.571, -8.79, 13.216], [2.078, -0.63, 13.21], [13.043, -4.694, 13.243], [13.049, -8.792, 13.224], [10.303, -7.546, 13.241], [4.829, -7.537, 13.258], [10.304, -3.452, 13.183], [4.821, -3.447, 13.217], [15.778, -7.533, 13.245], [15.792, -11.592, 13.229], [9.496, -5.535, 13.597], [4.015, -5.544, 13.612], [9.488, -9.638, 13.613], [3.997, -1.476, 13.614], [14.972, -5.527, 13.607], [14.972, -9.629, 13.624], [6.757, -6.686, 13.598], [1.268, -6.665, 13.64], [6.739, -2.604, 13.62], [1.261, -2.614, 13.602], [12.231, -6.7, 13.591], [12.218, -10.75, 13.614], [19.664, -16.241, 15.987], [17.318, -12.204, 15.971], [15.389, -16.103, 16.073], [24.282, -16.42, 16.059], [21.758, -20.189, 16.07], [29.215, -16.463, 16.06], [26.825, -20.208, 16.046], [21.943, -17.6, 17.663], [19.644, -13.568, 17.731], [17.465, -17.729, 17.68], [26.73, -17.554, 17.608], [24.274, -13.497, 17.182], [15.044, -13.548, 17.753], [29.354, -21.683, 17.162], [19.699, -18.979, 19.861], [17.348, -14.907, 19.861], [14.998, -10.836, 19.861], [24.401, -18.979, 19.861], [22.05, -14.907, 19.861], [29.102, -18.979, 19.861], [26.751, -14.907, 19.861], [19.699, -16.264, 21.474], [17.348, -12.193, 21.474], [14.998, -16.264, 21.474], [24.401, -16.264, 21.474], [22.05, -20.336, 21.474], [29.102, -16.264, 21.474], [26.751, -20.336, 21.474], [22.05, -17.622, 23.872], [19.699, -13.55, 23.872], [17.348, -17.622, 23.872], [26.751, -17.622, 23.872], [24.401, -13.55, 23.872], [14.998, -13.55, 23.872], [29.102, -21.693, 23.872], [19.699, -18.979, 25.485], [17.348, -14.907, 25.485], [14.998, -10.836, 25.485], [24.401, -18.979, 25.485], [22.05, -14.907, 25.485], [29.102, -18.979, 25.485], [26.751, -14.907, 25.485]]}, "structure_relaxed_by_DFT": {"cell_angstrom": [[0.0, -8.143, 0.0], [16.455, -4.071, 0.0], [0.0, 0.0, 30.985]], "elements": ["B", "B", "B", "B", "B", "B", "B", "B", "B", "B", "B", "B", "Os", "Os", "Os", "Os", "Os", "Os", "Os", "Os", "Os", "Os", "Os", "Os", "B", "B", "B", "B", "B", "B", "B", "B", "B", "B", "B", "B", "B", "B", "B", "B", "B", "B", "B", "B", "B", "B", "B", "B", "Os", "Os", "Os", "Os", "Os", "Os", "Os", "Os", "Os", "Os", "Os", "Os", "B", "B", "B", "B", "B", "B", "B", "B", "B", "B", "B", "B", "B", "B", "B", "B", "B", "B", "B", "B", "B", "B", "B", "B", "Os", "Os", "Os", "Os", "Os", "Os", "Os", "Os", "Os", "Os", "Os", "Os", "B", "B", "B", "B", "B", "B", "B", "B", "B", "B", "B", "B", "B", "B", "B", "B", "B", "B", "B", "B", "B", "B", "B", "B", "Os", "Os", "Os", "Os", "Os", "Os", "Os", "Os", "Os", "Os", "Os", "Os", "B", "B", "B", "B", "B", "B", "B", "B", "B", "B", "B", "B", "Bi", "Bi", "Bi", "Bi", "Bi", "Bi", "Bi", "Bi", "Bi", "Bi", "Bi", "Bi", "Bi", "Bi", "Bi", "Bi", "Bi", "Bi", "Bi", "Bi", "Bi", "Bi", "Bi", "Bi", "Bi", "Bi", "Bi", "Bi", "Bi", "Bi", "Bi", "Bi", "Bi", "Bi", "Bi", "Bi", "Bi", "Bi", "Bi", "Bi", "Bi", "Bi"], "positions_angstrom": [[9.259, -6.668, 5.5], [3.774, -6.668, 5.5], [9.259, -2.596, 5.5], [3.774, -2.596, 5.5], [14.744, -6.668, 5.5], [14.744, -10.739, 5.5], [6.517, -5.548, 5.5], [1.032, -5.548, 5.5], [6.517, -9.619, 5.5], [1.032, -1.476, 5.5], [12.002, -5.548, 5.5], [12.002, -9.619, 5.5], [8.427, -4.695, 5.966], [2.942, -4.695, 5.966], [8.427, -8.766, 5.966], [2.942, -8.766, 5.966], [13.912, -4.695, 5.966], [13.912, -8.766, 5.966], [5.684, -7.52, 5.967], [0.199, -7.52, 5.967], [5.684, -3.449, 5.967], [0.199, -3.449, 5.967], [11.169, -7.52, 5.967], [11.169, -3.449, 5.967], [10.396, -5.528, 6.246], [4.911, -5.528, 6.246], [10.396, -9.599, 6.246], [4.911, -1.456, 6.246], [15.881, -5.528, 6.246], [15.881, -9.599, 6.246], [7.654, -6.688, 6.247], [2.169, -6.688, 6.247], [7.654, -2.616, 6.247], [2.169, -2.616, 6.247], [13.139, -6.688, 6.247], [13.139, -10.759, 6.247], [10.765, -6.666, 7.864], [5.28, -6.666, 7.864], [10.765, -10.737, 7.864], [5.28, -2.594, 7.864], [16.25, -6.666, 7.864], [16.25, -10.737, 7.864], [8.023, -5.548, 7.864], [2.538, -5.548, 7.864], [8.023, -9.62, 7.864], [2.538, -1.477, 7.864], [13.508, -5.548, 7.864], [13.508, -9.62, 7.864], [9.993, -4.693, 8.377], [4.508, -4.693, 8.377], [9.993, -8.764, 8.377], [4.508, -8.764, 8.377], [15.478, -4.693, 8.377], [15.478, -8.764, 8.377], [7.25, -7.521, 8.376], [1.765, -7.521, 8.376], [7.25, -3.449, 8.376], [1.765, -3.449, 8.376], [12.735, -7.521, 8.376], [12.735, -3.449, 8.376], [6.476, -5.542, 8.829], [0.991, -5.542, 8.829], [6.476, -9.614, 8.829], [0.991, -1.471, 8.829], [11.961, -5.542, 8.829], [11.961, -9.614, 8.829], [9.218, -6.672, 8.829], [3.733, -6.672, 8.829], [9.218, -2.6, 8.829], [3.733, -2.6, 8.829], [14.704, -6.672, 8.829], [14.704, -10.743, 8.829], [6.804, -6.668, 10.332], [1.319, -6.664, 10.329], [6.797, -2.59, 10.321], [1.309, -2.592, 10.324], [12.287, -6.666, 10.328], [12.284, -10.731, 10.319], [9.546, -5.544, 10.328], [4.062, -5.547, 10.33], [9.54, -9.626, 10.317], [4.054, -1.481, 10.32], [15.026, -5.548, 10.326], [15.03, -9.625, 10.322], [6.033, -4.693, 10.803], [0.533, -4.694, 10.792], [6.001, -8.767, 10.767], [0.53, -0.621, 10.781], [11.519, -4.691, 10.791], [11.487, -8.766, 10.767], [8.783, -7.519, 10.798], [3.294, -7.519, 10.808], [8.747, -3.449, 10.769], [3.268, -3.449, 10.776], [14.259, -7.522, 10.789], [14.239, -11.592, 10.782], [7.997, -5.554, 11.284], [2.508, -5.551, 11.286], [7.987, -9.615, 11.265], [2.5, -1.476, 11.273], [13.477, -5.554, 11.283], [13.472, -9.616, 11.266], [10.739, -6.654, 11.282], [5.255, -6.658, 11.291], [10.727, -10.741, 11.267], [5.244, -2.596, 11.276], [16.216, -6.661, 11.287], [16.217, -10.736, 11.28], [8.337, -6.685, 12.886], [2.849, -6.683, 12.885], [8.346, -2.608, 12.853], [2.852, -2.6, 12.838], [13.816, -6.674, 12.877], [13.818, -10.746, 12.863], [5.59, -5.517, 12.896], [0.108, -5.519, 12.875], [5.605, -1.451, 12.861], [0.103, -1.457, 12.866], [11.074, -5.525, 12.884], [11.083, -9.594, 12.851], [7.564, -4.685, 13.264], [2.08, -4.688, 13.223], [7.57, -8.78, 13.154], [2.077, -0.632, 13.213], [13.038, -4.681, 13.263], [13.041, -8.769, 13.151], [10.302, -7.526, 13.265], [4.822, -7.519, 13.276], [10.312, -3.425, 13.169], [4.821, -3.419, 13.208], [15.782, -7.507, 13.268], [15.774, -11.568, 13.205], [9.488, -5.521, 13.615], [4.0, -5.536, 13.647], [9.486, -9.631, 13.647], [4.001, -1.469, 13.638], [14.968, -5.511, 13.617], [14.959, -9.616, 13.648], [6.75, -6.677, 13.607], [1.254, -6.651, 13.644], [6.75, -2.575, 13.65], [1.261, -2.599, 13.633], [12.227, -6.691, 13.609], [12.22, -10.712, 13.654], [19.722, -16.196, 15.895], [17.331, -12.156, 15.911], [15.242, -16.252, 16.048], [24.296, -16.358, 16.036], [21.766, -20.214, 16.054], [29.154, -16.382, 16.034], [26.744, -20.281, 16.051], [21.961, -17.581, 17.563], [19.581, -13.501, 17.661], [17.496, -17.658, 17.562], [26.725, -17.595, 17.501], [24.224, -13.447, 17.298], [15.032, -13.567, 17.575], [29.202, -21.654, 17.347], [19.71, -19.008, 19.716], [17.359, -14.936, 19.716], [15.008, -10.865, 19.716], [24.411, -19.008, 19.716], [22.06, -14.936, 19.716], [29.113, -19.008, 19.716], [26.762, -14.936, 19.716], [19.71, -16.293, 21.328], [17.359, -12.222, 21.328], [15.008, -16.293, 21.328], [24.411, -16.293, 21.328], [22.06, -20.365, 21.328], [29.113, -16.293, 21.328], [26.762, -20.365, 21.328], [22.06, -17.65, 23.727], [19.71, -13.579, 23.727], [17.359, -17.65, 23.727], [26.762, -17.65, 23.727], [24.411, -13.579, 23.727], [15.008, -13.579, 23.727], [29.113, -21.722, 23.727], [19.71, -19.008, 25.34], [17.359, -14.936, 25.34], [15.008, -10.865, 25.34], [24.411, -19.008, 25.34], [22.06, -14.936, 25.34], [29.113, -19.008, 25.34], [26.762, -14.936, 25.34]]}, "work_of_adhesion_is_capped": "The calculated work to part is larger than the metal's own work of cohesion, so the work of adhesion is the latter. The work to part is the interface's, and a margin of under about 0.1 J/m² doesn't settle which would break first.", "notes_on_the_results": {"warnings": ["To fit the cell, the film's area is enlarged by over 5%. The metal's surface energy is that strained film's. The comparison with measurements used unstrained ones, so it doesn't test this one.", "The work to part, the contact angle and any cap on the work of adhesion are the strained film's too. A thick film or a drop would shed the strain, and its values would need a less strained cell."]}, "run_times": ["search of a film's placings with PET-MAD (186 atoms): 132 s on 16 vCPUs (Intel Xeon).", "r²SCAN+rVV10 relaxation of a slab, 5 runs (42 to 186 atoms): 66 to 507 s each on 16 vCPUs (AMD EPYC, Intel Xeon).", "r²SCAN+rVV10 relaxation of a metal's crystal and slab, 2 runs (2 to 8 atoms): 14 to 32 s each on 16 vCPUs (AMD EPYC)."]}